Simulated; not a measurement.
{"formula": "Ag5BS4", "space_group": "Pmmn", "property": "phonon spectrum", "method": {"name": "harmonic phonons by finite displacements in r²SCAN", "program": "The DFT code for the forces and phonopy 4.13 for the interpolation, with our own scripts for the force constants and sums", "known_error": "In our tests on crystals that r²SCAN makes metals without moments, the entropy at 298 K was typically 2% from the measured one and at worst 13% too low (13 crystals), the highest optical frequency at Γ, without any longitudinal shift, typically 4% and at worst 14% (14), and the zone's boundary wasn't tested."}, "notes": ["The force constants are from frozen waves at 8 distinct wavevectors, on a superlattice that is at least 11 Å across. The softest waves were calculated again with more k-points.", "The electrons are smeared by 0.15 eV, which weakens any anomaly that comes from the Fermi surface.", "The sums over the modes are given whether or not the crystal survives to each temperature, and leave out anharmonicity, thermal expansion and the electrons' part.", "The k-points can move a metal's low modes far: in our tests a denser mesh raised one by half in one metal, and made a large imaginary one real in another.", "An instability that the Fermi surface causes between the calculated wavevectors could be missed, as could a weak one to a uniform strain.", "The Debye temperature is that of a Debye spectrum with the same mean frequency, and can lie far from the usual one, which rests on the sound waves.", "The dispersion's lines are in the reciprocal axes of the conventional cell, and run from Γ up to the wave that doubles the primitive cell. A point with * is interpolated, which is least sure for the lowest branches, and can make a real mode imaginary.", "Wavevectors q are in the reciprocal axes of the conventional cell.", "The remaining notes are on the crystal's structure and ground state.", "r²SCAN puts Cu's and Ag's filled d levels too high, so such a compound's gap is typically 0.6 to 1.1 eV too narrow, and can close."], "caution": "Some of these results are doubtful; see the notes after them.", "values": {"has_imaginary_modes": false, "highest_frequency_cm-1": 631, "optical_frequencies_at_gamma_cm-1": [22, 26, 35, 37, 44, 48, 52, 59, 62, 64, 65, 69, 71, 74, 75, 84, 87, 87, 90, 91, 94, 97, 98, 98, 106, 109, 116, 140, 151, 170, 174, 179, 179, 202, 213, 230, 234, 237, 238, 262, 284, 286, 296, 304, 307, 309, 311, 327, 342, 396, 396, 600, 602, 605, 607, 621, 625], "frequencies_at_zone_boundary_cm-1": {"q = (0, 1/2, 0)": [26, 26, 31, 31, 34, 34, 45, 45, 46, 46, 64, 64, 65, 65, 76, 76, 80, 80, 81, 81, 89, 89, 93, 93, 99, 99, 100, 100, 108, 108, 146, 146, 173, 173, 200, 200, 205, 205, 225, 225, 238, 238, 276, 276, 294, 294, 302, 302, 309, 309, 336, 336, 396, 396, 603, 603, 603, 603, 630, 630], "q = (0, 0, 1/2)": [28, 31, 33, 34, 40, 43, 44, 46, 47, 50, 59, 59, 68, 74, 75, 75, 78, 81, 84, 84, 85, 92, 93, 94, 94, 98, 103, 105, 111, 112, 145, 158, 170, 177, 190, 193, 194, 200, 202, 215, 235, 246, 264, 271, 288, 292, 305, 306, 315, 315, 334, 341, 397, 397, 598, 606, 608, 608, 618, 630], "q = (1/2, 0, 1/2)": [28, 28, 39, 39, 48, 48, 48, 48, 58, 58, 64, 64, 65, 65, 70, 70, 76, 76, 81, 81, 84, 84, 94, 94, 102, 102, 105, 105, 114, 114, 162, 162, 184, 184, 199, 199, 202, 202, 219, 219, 225, 225, 274, 274, 283, 283, 305, 305, 309, 309, 338, 338, 394, 394, 593, 593, 620, 620, 620, 620], "q = (1/2, 0, 0)": [28, 28, 39, 39, 43, 43, 48, 48, 50, 50, 62, 62, 62, 62, 73, 73, 76, 76, 80, 80, 83, 83, 94, 94, 99, 99, 108, 108, 114, 114, 166, 166, 174, 174, 184, 184, 197, 197, 239, 239, 243, 243, 278, 278, 292, 292, 295, 295, 304, 304, 338, 338, 392, 392, 588, 588, 621, 621, 626, 626], "q = (0, 1/2, 1/2)": [33, 33, 34, 34, 41, 41, 47, 47, 51, 51, 58, 58, 64, 64, 75, 75, 76, 76, 81, 81, 88, 88, 96, 96, 101, 101, 102, 102, 109, 109, 165, 165, 180, 180, 191, 191, 197, 197, 215, 215, 223, 223, 280, 280, 286, 286, 303, 303, 317, 317, 338, 338, 398, 398, 601, 601, 607, 607, 627, 627], "q = (1/2, 1/2, 1/2)": [34, 34, 43, 43, 44, 44, 48, 48, 55, 55, 64, 64, 68, 68, 77, 77, 79, 79, 81, 81, 88, 88, 89, 89, 99, 99, 103, 103, 114, 114, 166, 166, 191, 191, 199, 199, 204, 204, 213, 213, 238, 238, 266, 266, 282, 282, 307, 307, 308, 308, 339, 339, 394, 394, 593, 593, 617, 617, 623, 623], "q = (1/2, 1/2, 0)": [35, 35, 39, 39, 47, 47, 52, 52, 56, 56, 59, 59, 63, 63, 70, 70, 76, 76, 82, 82, 87, 87, 87, 87, 103, 103, 105, 105, 109, 109, 181, 181, 181, 181, 186, 186, 198, 198, 223, 223, 242, 242, 280, 280, 293, 293, 299, 299, 304, 304, 336, 336, 392, 392, 590, 590, 612, 612, 631, 631]}, "dispersion_cm-1": {"(ζ, 0, 0)": {"ζ = 0": [0, 0, 0, 22, 26, 35, 37, 44, 48, 52, 59, 62, 64, 65, 69, 71, 74, 75, 84, 87, 87, 90, 91, 94, 97, 98, 98, 106, 109, 116, 140, 151, 170, 174, 179, 179, 202, 213, 230, 234, 237, 238, 262, 284, 286, 296, 304, 307, 309, 311, 327, 342, 396, 396, 600, 602, 605, 607, 621, 625], "ζ = 1/4*": [18, 25, 27, 30, 39, 39, 44, 46, 50, 56, 59, 59, 60, 61, 71, 73, 75, 80, 82, 82, 85, 88, 90, 97, 98, 98, 100, 107, 114, 115, 149, 159, 169, 179, 181, 182, 200, 202, 234, 236, 240, 240, 268, 284, 286, 293, 302, 303, 304, 309, 331, 342, 394, 394, 594, 596, 614, 618, 621, 624], "ζ = 1/2": [28, 28, 39, 39, 43, 43, 48, 48, 50, 50, 62, 62, 62, 62, 73, 73, 76, 76, 80, 80, 83, 83, 94, 94, 99, 99, 108, 108, 114, 114, 166, 166, 174, 174, 184, 184, 197, 197, 239, 239, 243, 243, 278, 278, 292, 292, 295, 295, 304, 304, 338, 338, 392, 392, 588, 588, 621, 621, 626, 626]}, "(0, ζ, 0)": {"ζ = 0": [0, 0, 0, 22, 26, 35, 37, 44, 48, 52, 59, 62, 64, 65, 69, 71, 74, 75, 84, 87, 87, 90, 91, 94, 97, 98, 98, 106, 109, 116, 140, 151, 170, 174, 179, 179, 202, 213, 230, 234, 237, 238, 262, 284, 286, 296, 304, 307, 309, 311, 327, 342, 396, 396, 600, 602, 605, 607, 621, 625], "ζ = 1/4*": [14, 15, 26, 31, 34, 35, 36, 44, 49, 50, 61, 61, 68, 68, 69, 74, 75, 77, 83, 86, 88, 88, 93, 93, 96, 97, 101, 105, 108, 112, 141, 150, 169, 178, 186, 186, 201, 217, 223, 232, 238, 239, 266, 283, 286, 297, 303, 304, 309, 310, 330, 340, 396, 396, 601, 602, 604, 605, 625, 628], "ζ = 1/2": [26, 26, 31, 31, 34, 34, 45, 45, 46, 46, 64, 64, 65, 65, 76, 76, 80, 80, 81, 81, 89, 89, 93, 93, 99, 99, 100, 100, 108, 108, 146, 146, 173, 173, 200, 200, 205, 205, 225, 225, 238, 238, 276, 276, 294, 294, 302, 302, 309, 309, 336, 336, 396, 396, 603, 603, 603, 603, 630, 630]}, "(0, 0, ζ)": {"ζ = 0": [0, 0, 0, 22, 26, 35, 37, 44, 48, 52, 59, 62, 64, 65, 69, 71, 74, 75, 84, 87, 87, 90, 91, 94, 97, 98, 98, 106, 109, 116, 140, 151, 170, 174, 179, 179, 202, 213, 230, 234, 237, 238, 262, 284, 286, 296, 304, 307, 309, 311, 327, 342, 396, 396, 600, 602, 605, 607, 621, 625], "ζ = 1/4*": [20, 26, 32, 33, 39, 40, 42, 50, 50, 51, 56, 57, 59, 70, 71, 75, 77, 77, 81, 83, 84, 88, 90, 96, 97, 101, 102, 108, 112, 113, 146, 149, 159, 180, 181, 188, 204, 210, 212, 220, 235, 246, 268, 274, 289, 294, 300, 304, 314, 315, 330, 342, 396, 397, 600, 604, 605, 608, 619, 628], "ζ = 1/2": [28, 31, 33, 34, 40, 43, 44, 46, 47, 50, 59, 59, 68, 74, 75, 75, 78, 81, 84, 84, 85, 92, 93, 94, 94, 98, 103, 105, 111, 112, 145, 158, 170, 177, 190, 193, 194, 200, 202, 215, 235, 246, 264, 271, 288, 292, 305, 306, 315, 315, 334, 341, 397, 397, 598, 606, 608, 608, 618, 630]}}, "density_of_states": {"bin_width_cm-1": 40, "percent_of_modes": [7, 23, 20, 1, 10, 8, 4, 10, 3, 3, 0, 0, 0, 0, 2, 8]}, "mean_frequency_cm-1": 200, "mean_frequency_by_element_cm-1": {"Ag": 83, "B": 555, "S": 256}, "debye_temperature_of_the_mean_frequency_K": 383, "widest_gap_cm-1": 190, "branch_groups": [{"branches": 30, "range_cm-1": [0, 116], "kinetic_energy_percent": {"Ag": 91}}, {"branches": 12, "range_cm-1": [140, 246], "kinetic_energy_percent": {"S": 78, "Ag": 17}}, {"branches": 8, "range_cm-1": [262, 318], "kinetic_energy_percent": {"S": 94}}, {"branches": 2, "range_cm-1": [327, 342], "kinetic_energy_percent": {"S": 92}}, {"branches": 2, "range_cm-1": [392, 398], "kinetic_energy_percent": {"S": 99}}, {"branches": 6, "range_cm-1": [588, 631], "kinetic_energy_percent": {"B": 87, "S": 13}}], "zero_point_energy_meV_per_atom": 37.1, "vibrational_free_energy_meV_per_atom": {"50 K": 36, "100 K": 30, "200 K": 7, "298 K": -26, "600 K": -167, "1000 K": -413}, "vibrational_entropy_J_per_K_mol_atoms": {"50 K": 6.8, "100 K": 15.4, "200 K": 27.7, "298 K": 36.3, "600 K": 52.6, "1000 K": 65.1}, "isochoric_heat_capacity_J_per_K_mol_atoms": {"50 K": 9.5, "100 K": 15.2, "200 K": 20.3, "298 K": 22.3, "600 K": 24.2, "1000 K": 24.7}, "isochoric_specific_heat_at_298_K_J_per_g_K": 0.329, "mean_on_site_force_constant_N_per_m": {"Ag": 60, "B": 210, "S": 146}, "rms_displacement_along_one_axis_at_298_K_Å": {"Ag": 0.147, "B": 0.103, "S": 0.112}, "rms_displacement_along_one_axis_at_0_K_Å": {"Ag": 0.05, "B": 0.06, "S": 0.053}, "rms_displacement_by_axis_at_298_K_Å": {"Ag": {"a": 0.15, "b": 0.154, "c": 0.135}, "B": {"a": 0.1, "b": 0.105, "c": 0.105}, "S": {"a": 0.109, "b": 0.12, "c": 0.108}}}, "structure": {"origin_choice": 2, "cell": {"a": 7.204, "b": 9.196, "c": 5.579}, "sites": [["Ag", "2a", 0.25, 0.25, 0.0794], ["Ag", "8g", 0.0472, 0.0813, 0.7173], ["B", "2b", 0.25, 0.75, 0.7939], ["S", "4e", 0.25, 0.578, 0.9928], ["S", "4f", 0.5167, 0.25, 0.3828]], "relaxed_in": "r²SCAN", "starting_structure": "a calculated one from the Alexandria database"}, "ground_state": {"method": "r²SCAN", "program": "dft", "energy_above_hull_meV_per_atom": 26, "magnetic_order": "none"}, "notes_on_the_results": {"notes": ["The zone's boundary is listed only where a wave doubles the cell. The softest mode there has 87% of its kinetic energy on Ag and 12% on S, and moves the atoms mostly along a. Ag moves furthest.", "It's calculated as a metal, without LO–TO splitting, so if the real crystal has a gap, the top of each band of modes may be too low."]}, "run_times": {"this_property": ["r²SCAN single point (20 atoms, 128 k-points): 51 s on 4 vCPUs (Intel Xeon).", "r²SCAN single point, 89 runs: from 13 s (20 atoms, 128 k-points) to 7.7 min (40 atoms, 144 k-points) on 16 vCPUs, summing to 3.7 h.", "phonopy, phonon spectrum and thermal properties from given force constants (20 atoms): 2 s on 4 vCPUs (AMD EPYC).", "phonopy, phonon density of states from given force constants (20 atoms): 2 s on 4 vCPUs (AMD EPYC).", "phonopy, phonon dispersion from given force constants (20 atoms): 2 s on 4 vCPUs (AMD EPYC).", "Together these used 59 vCPU-hours."]}}